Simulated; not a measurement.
{"formula": "Y2Ni3Ge", "space_group": "R-3m", "property": "relaxed structure and formation energy", "method": {"name": "r²SCAN", "program": "dft", "known_error": "On alloys and other crystals with few anions or none in our tests, it missed measured formation enthalpies by 0.05 eV per atom and volumes by 1.5% on average. Its competing phases and elements may have used any of our builds. Put on one zero, their energies agreed within 0.13 meV per atom in nine of ten, but about one magnetic run in fifty ended in another state."}, "notes": ["A learned potential took the relaxation's first steps, and DFT finished it. No distortion of lower symmetry was looked for, except any that an order of spins or orbitals brings, so the crystal may be unstable against one.", "The hull is built from a list of measured and predicted phases of these elements, in the same method. Most of those were relaxed by a learned potential and then loosely by DFT, which in a few left the potential's cell as it was.", "In our tests the cohesive energies of 22 transition metals missed by 0.4 eV per atom on average, and a compound carries its elements' errors in proportion.", "The states at the Fermi level are averaged over about 0.1 eV.", "The formation energy is relative to hcp Y (ferromagnetic in r²SCAN, unlike the real metal; the moments lower that metal by about 40 meV per Y atom), ferromagnetic fcc Ni and diamond Ge.", "Our list of phases has no other structure of this formula, so none was compared."], "structure": {"cell": {"a": 5.197, "c": 12.239}, "sites": [["Y", "6c", 0, 0, 0.3774], ["Ni", "9d", 0.5, 0, 0.5], ["Ge", "3a", 0, 0, 0]], "relaxed_in": "r²SCAN", "before_relaxation": {"source": "a calculated one from the Open Quantum Materials Database", "space_group": "R-3m", "cell": {"a": 5.241, "c": 12.354}, "sites": [["Y", "6c", 0, 0, 0.3768], ["Ni", "9d", 0.5, 0, 0.5], ["Ge", "3a", 0, 0, 0]]}}, "values": {"formation_energy_eV_per_atom": -0.502, "energy_above_hull_meV_per_atom": 102, "cohesive_energy_eV_per_atom": 4.85, "band_gap_eV": 0.0, "states_at_fermi_level_per_eV_per_atom": 0.55, "unenhanced_sommerfeld_coefficient_mJ_per_K2_per_mol_of_atoms": 1.29, "density_g_per_cm3": 7.42, "volume_Å3_per_atom": 15.9, "magnetic_order": "none", "dimensions_of_bonding": 3, "is_polar": false, "nearest_neighbours_Å": {"Ni–Ge": 2.53, "Y–Ni": 2.98}, "neighbours": {"Y": "9 Ni (3 at 2.98 and 6 at 3.00 Å), 4 Y (1 at 3.00 and 3 at 3.19 Å) and 3 Ge at 3.05 Å", "Ni": "2 Ge at 2.53 Å, 4 Ni at 2.60 Å and 6 Y (2 at 2.98 and 4 at 3.00 Å)", "Ge": "6 Ni at 2.53 Å and 6 Y at 3.05 Å [icosahedron]"}, "lowest_mixture_of_other_formulas": [{"formula": "YNi3", "space_group": "R-3m", "share_of_atoms": 0.5, "formation_energy_eV_per_atom": -0.349, "structure_is_from": "the Materials Project"}, {"formula": "YNiGe", "space_group": "Pnma", "share_of_atoms": 0.25, "formation_energy_eV_per_atom": -0.831, "structure_is_from": "the Materials Project"}, {"formula": "Y3NiGe2", "space_group": "Pnma", "share_of_atoms": 0.25, "formation_energy_eV_per_atom": -0.888, "structure_is_from": "the Materials Project"}], "energy_above_that_mixture_meV_per_atom": 102}, "notes_on_the_results": {"notes": ["No lower state came from starting with parallel or opposed spins."]}, "run_times": {"relaxation_and_ground_state": ["The learned potential PET-OMat, first guess at the structure, which DFT may not use (6 atoms): 7 s on 4 vCPUs (AMD EPYC).", "r²SCAN single point, 10 runs: from 8 s (6 atoms, 7×7×7 k-mesh, light settings) to 34 s (12 atoms, 200 k-points, spin-polarised, light settings) on 4 vCPUs (Intel Xeon), summing to 2.6 min.", "r²SCAN single point, 3 runs (12 atoms, spin-polarised, light settings): from 21 s (200 k-points) to 37 s (216 k-points) on 16 vCPUs (Intel Xeon), summing to 79 s.", "r²SCAN relaxation (6 atoms, 432 k-points, 6 steps): 19 s on 4 vCPUs (Intel Xeon).", "r²SCAN relaxation (6 atoms, 1,024 k-points, 4 steps): 9 s on 16 vCPUs (Intel Xeon).", "r²SCAN single point with band energies (6 atoms, 8×8×8 k-mesh, bands at 247 k-points): 24 s on 4 vCPUs (Intel Xeon).", "Together these used 37 vCPU-minutes."]}}